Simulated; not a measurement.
{"formula": "SnTeSe4", "space_group": "C2/m", "property": "effective masses", "method": {"name": "r²SCAN+rVV10 without spin–orbit coupling or phonons, as the bare bands' conductivity masses, averaged over each edge's carriers at 300 K", "program": "The DFT code and BoltzTraP2 26.3.1"}, "notes": ["The layers lie in the bc plane.", "A carrier's mass is the harmonic mean over directions.", "The distance to the next band is the least at one k-point, among the states within 0.1 eV of the edge.", "Coordinates of k are in the reciprocal axes of the conventional cell."], "caution": "Some of these results are doubtful; see the notes after them.", "structure": {"cell": {"a": 12.688, "b": 3.883, "c": 6.71, "beta": 100.12}, "sites": [["Sn", "2a", 0, 0, 0], ["Te", "2d", 0, 0.5, 0.5], ["Se", "4i", 0.1316, 0, 0.3676], ["Se", "4i", 0.3716, 0, 0.114]], "relaxed_in": "r²SCAN+rVV10", "starting_structure": "a calculated one from the Open Quantum Materials Database"}, "values": {"electron_mass_mₑ": 0.39, "electron_masses_by_direction_mₑ": {"at 2° from the normal to the ab plane": 0.27, "along b": 0.49, "at 2° from a": 0.52}, "electron_mass_within_layers_mₑ": 0.35, "electron_density_of_states_mass_mₑ": 0.63, "effective_density_of_conduction_states_at_300_K_per_cm3": 1.3e+19, "conduction_bottom_at": "near k = (0.01, 0.52, 0.49)", "distance_to_the_next_conduction_band_eV": 1.32, "hole_mass_mₑ": 0.53, "hole_masses_by_direction_mₑ": {"along b": 0.32, "at 8° from the normal to the bc plane": 0.76, "at 8° from c": 0.84}, "hole_mass_within_layers_mₑ": 0.46, "hole_density_of_states_mass_mₑ": 0.91, "effective_density_of_valence_states_at_300_K_per_cm3": 2.2e+19, "valence_top_at": "near k = (0.01, 0.14, −0.49)", "distance_to_the_next_valence_band_eV": 0.69}, "ground_state": {"method": "r²SCAN+rVV10", "program": "dft", "energy_above_hull_meV_per_atom": 15, "magnetic_order": "none"}, "notes_on_the_results": {"notes": ["The gap of these bands, 0.20 eV, is well under HSE06's with spin–orbit coupling, 0.48, so a light band's mass is probably too light.", "The remaining notes are on the crystal's structure and ground state.", "The crystal's relaxation began in space group P-1 with 6 atoms in the primitive cell, and ended within 0.03 Å of the higher symmetry of space group C2/m.", "In r²SCAN+rVV10, a gap as narrow as this crystal's is often half the real one, or less."], "on_the_method": {"known_error": "These bands' gap is far from HSE06's, which our tests don't cover, and a light band's mass can then be off by a factor of two or more."}}, "run_times": {"this_property": ["r²SCAN+rVV10 single point with band energies, 5 runs (6 atoms, 128 k-points): from 9 s (bands at 249 k-points) to 15 s (bands at 281 k-points) on 16 vCPUs (AMD EPYC), summing to 57 s.", "r²SCAN+rVV10 single point with band energies (6 atoms, 128 k-points, bands at 2 k-points): 17 s on 4 vCPUs (AMD EPYC).", "BoltzTraP2, band interpolation and Boltzmann transport (6 atoms, 2 bands, 653 irreducible k-points): 9 s on 4 vCPUs (AMD EPYC).", "Together these used 17 vCPU-minutes."]}}